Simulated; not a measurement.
{"formula": "Cu6GaSi", "space_group": "P-6m2", "property": "Bader charges", "method": {"name": "r²SCAN, with Bader's analysis of the density", "program": "our DFT code", "known_error": "In our tests on over 100 crystals, our DFT code's and VASP's mean charges of an element differed by 0.01 e in the median, and by about 0.3 e at most, in perchlorates, where our DFT code's match a calculation with all the electrons."}, "notes": ["A Bader charge is not an oxidation state: in a salt it's usually smaller, and in an alloy it also counts how the atoms share the space.", "Our own script averages the atoms' charges, and gives any maximum of the density on a bond between two like atoms of a non-metal or metalloid to those atoms.", "Electrons between the atoms, as in an electride, count as an atom's unless the density has a maximum there."], "structure": {"cell": {"a": 5.156, "c": 4.13}, "sites": [["Cu", "3j", 0.4984, 0.5016, 0], ["Cu", "3k", 0.8318, 0.1682, 0.5], ["Ga", "1a", 0, 0, 0], ["Si", "1d", "1/3", "2/3", 0.5]], "relaxed_in": "r²SCAN", "starting_structure": "a calculated one from the Alexandria database"}, "values": {"mean_charges_e": {"Cu": -0.04, "Ga": 0.24, "Si": 0.01}, "mean_basin_volumes_Å3": {"Cu": 11.5, "Ga": 12.5, "Si": 13.7}}, "ground_state": {"method": "r²SCAN", "program": "our DFT code", "energy_above_hull_meV_per_atom": 18, "magnetic_order": "none"}, "run_times": {"this_property": ["Our DFT code, r²SCAN single point with Bader charges (8 atoms, 1,200 k-points): 43 s on 4 vCPUs (AMD EPYC)."]}}